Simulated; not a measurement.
{"step": "Al(dmap)I2* → AlI2* + dmap*", "abbreviations": {"dmap": "1-dimethylamino-2-propoxide, C5H12NO"}, "face": "θ-CuAl₂(101)", "about": "Part of a network of reactions for the thermal atomic layer deposition of CuAl2 on itself. The slab was cut from the crystal at rev-vdW-DF2's lattice (a = 6.044, c = 4.870 Å), and is 6.3 Å thick, with its lowest 42% of atoms held and Al and Cu outermost. In rev-vdW-DF2 its surface energy is 20% above that of the lowest face that was tried, (001), at chemical potentials midway between those of the film's equilibria with its two neighbouring solids. In rev-vdW-DF2's tests of this slab with Cl, CO and an adatom, a finer k-mesh than the energies' moved an energy of adsorption by up to 0.03 eV (2.5%), a wider cell (where the site was the same) by 0.01 eV (1.1%), and more held layers by 0.11 eV (10.4%), where the percentages are of those energies' mean size. By rev-vdW-DF2's static energies this ending would take up more Al even at the film's Al-poor limit, so a lone fragment here binds to a face that would probably be partly covered. The film is taken to be this form of the crystal, though it may grow in another, or be amorphous.", "method": "Plane-wave PAW DFT in our DFT code. rev-vdW-DF2 made the structures and vibrations, from starts that learned potentials proposed, and r²SCAN+rVV10, optB88-vdW and RPBE are single points on those structures. optB88-vdW is close kin to rev-vdW-DF2, so their agreement shows little, and RPBE has no dispersion, so it binds large fragments too weakly. A star marks what is adsorbed. Each fragment is alone in its cell on a clean face, where a film that grows is crowded and rough. Energies are electronic, with no zero-point energy unless they say so. The slab is Al64Cu32, with its lowest 40 atoms held, in a cell of 1.88 nm² by 25 Å, with a dipole correction. Its k-mesh is 2×2 shifted for structures and 2×2 shifted for energies, which are extrapolated from a Gaussian smearing of 0.2 eV. Each energy had a search for lower electronic states. rev-vdW-DF2's also tested for a magnet, and the other methods have spin only where it found one. Wavenumbers are with the slab held still, so by the reduced mass the stretch of a bond to one of its atoms is too low, by up to about half where that atom is much the lighter. Reactants and products are each at their lowest found, and apart, from runs that aren't among those timed here. Free molecules and solids were relaxed in rev-vdW-DF2 too, in cells and meshes of their own, and each method has one cutoff for them and the slab. Atoms count as bonded within 1.22 times the sum of their covalent radii plus 0.1 Å, and hollows of different stacking aren't told apart.", "search": "The learned potential PET-MAD began 32 scans, and refined the lowest, which it also tried at 24 other places. Another learned potential climbed from 32 copies of the lowest tops. DFT tried 2 of the lowest paths, and a lower one may exist. Moves between sites and conformers are taken to be faster than the step. One calculator jumped between all these structures, which is the likely cause of any warning on its trajectory's energy.", "known_errors": ["Against 15 barriers of small molecules on Ru, Rh, Ir and NiAl, derived from measurements (three are those of functionals that match molecular beams, one of them RPBE), the mean absolute error was 0.41 eV (46% of the mean size) in rev-vdW-DF2, 0.50 (55%) in r²SCAN+rVV10, 0.35 (39%) in optB88-vdW and 0.16 (18%) in RPBE. On average rev-vdW-DF2 put the 7 from the gas 0.56 eV (77%) too low, the 5 splittings on the surface 0.29 eV (31%) too low and the 3 recombinations 0.28 eV (22%) too high. In rev-vdW-DF2, 29 differences between them of over 0.2 eV (0.87 on average) were 58% off, and 86% had the right sign. So rev-vdW-DF2 missed our pass mark (0.2 eV and 25%, with differences under 50% off and 85% right in sign). RPBE met it. Trends between faces are barely tested. No measured case had a halogen, a precursor or a large ligand, or was on Mo or a silicide.", "In all 26 whole reactions that were checked against tabulated enthalpies (of metal halides, carbonyls and RuO₄), all four methods put the way from the gaseous precursor to the film too far uphill, by a mean 1.6 to 1.9 eV a molecule (47% to 57% of the mean size). Their spread doesn't show this error, and how it's shared among the steps is unknown.", "A random 162 steps were searched again on PET-MAD alone, about three times as hard and from another seed. In rev-vdW-DF2 its top was over 0.1 eV lower (about 14% of a typical barrier) in 24, and that much higher in 11. Only 10 of the lower ones were converged saddles that lead to the products, and those were at most 0.5 eV lower.", "As a test of the program alone, VASP made r²SCAN+rVV10 single points on the same structures for 1099 steps of smaller fragments without spin. Its barriers differed from our DFT code's by a mean 0.004 eV (0.6% of their mean size), and by at most 0.03."], "outcome": "The top is a saddle that was converged on DFT's forces, with a negative curvature along its mode. DFT relaxations from its two sides gave the structures before and after it. Those could stop at 0.05 eV/Å, so either may be a shelf and no true minimum.", "top_above_the_reactants_eV": {"rev-vdW-DF2": 0.98, "r²SCAN+rVV10": 1.07, "optB88-vdW": 0.95, "RPBE": 0.7, "range": "0.37 eV, 40% of their mean size (0.12 eV without RPBE)"}, "top_above_the_free_molecule_eV": {"rev-vdW-DF2": -0.51, "r²SCAN+rVV10": -0.62, "optB88-vdW": -0.65, "RPBE": 0.8, "range": "1.45 eV, 225% of their mean size (0.14 eV without RPBE)", "signs": "differ, but only by RPBE's"}, "reaction_energy_eV": {"rev-vdW-DF2": 0.08, "r²SCAN+rVV10": 0.19, "optB88-vdW": 0.09, "RPBE": -0.01, "range": "0.20 eV, of values near zero (0.11 eV without RPBE)", "signs": "too near zero to tell"}, "rates": {"about": "By transition-state theory, at kT/h over the highest in free energy of the top and the two sides, with no tunnelling, diffusion or count of equivalent paths. Where two fragments meet, a constant is per site, and is to be multiplied by both coverages. The adsorbate's atoms vibrate harmonically on a rigid slab, with imaginary modes and those under 50 cm⁻¹ raised to that, which understates the entropy of what is loosely bound.", "°C": [200, 300, 400], "forward": {"rev-vdW-DF2_zero_point_change_to_the_top_eV": -0.03, "rev-vdW-DF2_prefactor_over_the_top_at_300_°C_per_s": "2.3e+13", "log10_rate_constant_per_s": {"rev-vdW-DF2": [3.2, 5.0, 6.3], "r²SCAN+rVV10": [2.2, 4.2, 5.6], "optB88-vdW": [3.6, 5.3, 6.5], "RPBE": [6.2, 7.5, 8.4], "range": [4.0, 3.3, 2.8], "range_without_RPBE": [1.4, 1.1, 0.9]}}, "backward": {"rev-vdW-DF2_zero_point_change_to_the_top_eV": -0.03, "rev-vdW-DF2_prefactor_over_the_top_at_300_°C_per_s": "9.5e+12", "log10_rate_constant_per_s": {"rev-vdW-DF2": [3.6, 5.3, 6.5], "r²SCAN+rVV10": [3.8, 5.5, 6.6], "optB88-vdW": [4.1, 5.7, 6.8], "RPBE": [5.7, 7.0, 7.9], "range": [2.1, 1.7, 1.4], "range_without_RPBE": [0.5, 0.4, 0.3]}}, "from_the_gas": {"about": "Of an ideal gas that is trapped at every collision, and then either leaves or takes this step, on 15 sites a nm².", "collisions_per_site_and_s_at_10_Pa": [4100.0, 3700.0, 3500.0], "log10_chance_per_collision": {"rev-vdW-DF2": [-0.3, -0.8, -1.3], "r²SCAN+rVV10": [0.0, -0.2, -0.6], "optB88-vdW": [0.0, -0.1, -0.4], "RPBE": [-13.9, -12.3, -11.1], "range": [13.9, 12.2, 10.7], "range_without_RPBE": [0.3, 0.7, 0.9]}}}, "in_rev-vdW-DF2": {"apart": {"Al(dmap)I2*": "Al to 2 Al and 1 Cu; O to 1 Al; N to 1 Al; I to 1 Al", "AlI2*": "Al to 1 Al and 1 Cu; I to 1 Al", "dmap*": "O to 2 Al; N to 1 Al"}, "along_the_path": {"before": {"eV_against_the_top_on_the_structures_mesh": -0.54, "parting_Al1–N12_Å": 2.11, "bonded": "Al to 1 Cu; O to 1 Al; I to 1 Al"}, "top": {"eV_against_the_top_on_the_structures_mesh": 0.0, "parting_Al1–N12_Å": 3.39, "bonded": "Al to 1 Al and 1 Cu; O to 1 Al and 1 Cu"}, "after": {"eV_against_the_top_on_the_structures_mesh": -0.53, "parting_Al1–N12_Å": 6.03, "bonded": "Al to 1 Al and 1 Cu; O to 2 Al; I to 1 Al"}}, "at_the_top": {"bonds_to_the_slab_Å": {"Al1–Cu(s)": [2.35], "Al1–Al(s)": [2.96], "O8–Al(s)": [1.77], "O8–Cu(s)": [2.13]}, "own_bonds_Å": {"C2–C6": 1.52, "C6–O8": 1.44, "C6–C9": 1.53, "C9–N12": 1.48, "N12–C13": 1.46, "N12–C17": 1.47, "Al1–I21": 2.58, "Al1–I22": 2.55}, "bader_charge_e": -0.58, "bader_charges_e": {"Al1": 1.62, "C2": 0.01, "C6": 0.5, "O8": -1.34, "C9": 0.31, "N12": -0.96, "C13": 0.32, "C17": 0.31, "I21": -0.68, "I22": -0.7}, "work_function_eV": {"clean": 4.58, "with_it": 4.47}, "d_band_centre_of_the_bonded_atoms_when_clean_eV": -3.3, "largest_move_of_a_slab_atom_Å": 0.18, "wavenumbers_cm-1": "50i 14 21 31 41 44 59 69 75 80 118 122 131 158 201 239 295 315 322 326 332 350 387 427 463 498 521 814 869 894 927 1009 1029 1050 1079 1087 1122 1143 1184 1237 1264 1302 1340 1353 1368 1387 1414 1425 1431 1434 1437 1440 1450 1457 2827 2833 2841 2919 2926 2940 2966 2985 2995 3010 3014 3039", "structure_Å": "Al1 0.00 0.00 1.93; C2 6.07 -1.78 2.89; H3 6.36 -1.95 3.94; H4 6.10 -0.69 2.70; H5 6.81 -2.26 2.25; C6 4.67 -2.33 2.61; H7 4.67 -3.41 2.81; O8 4.37 -2.19 1.21; C9 3.65 -1.64 3.50; H10 4.01 -1.82 4.54; H11 3.68 -0.55 3.34; N12 2.24 -2.07 3.41; C13 2.07 -3.48 3.07; H14 2.49 -3.70 2.08; H15 2.56 -4.16 3.81; H16 1.00 -3.72 3.05; C17 1.59 -1.79 4.69; H18 2.07 -2.37 5.52; H19 1.67 -0.72 4.93; H20 0.53 -2.06 4.65; I21 1.65 1.74 2.87; I22 -1.89 -0.62 3.53; Cu(s) -0.60 -0.36 -0.31; Al(s) -0.70 2.12 0.00; Cu(s) 4.46 -3.72 -0.27; Al(s) 4.49 -0.95 -0.04"}}, "notes": ["Whatever has over nine atoms other than H is in a wider cell than the rest. Each energy is taken against its own cell's clean slab.", "In RPBE the reactant lies above the free molecule at this structure, so that method's rates here mean little.", "No barrier was sought between the gas and its adsorbed state."], "run_times": ["a search for a fragment's poses with the learned potential PET-MAD (118 atoms): 1,127 s on 16 vCPUs (AMD EPYC).", "a search for a step's saddles with the learned potential PET-MAD (118 atoms): 2,008 s on 16 vCPUs (Intel Xeon).", "rev-vdW-DF2 search for a saddle and its ends in our DFT code, with the learned potential PET-MAD choosing the steps, 2 runs (118 atoms): 1,850 to 2,161 s each on 16 vCPUs (AMD EPYC, Intel Xeon).", "rev-vdW-DF2 relaxation of a slab in our DFT code (96 atoms): 142 s on 16 vCPUs (Intel Xeon).", "rev-vdW-DF2 single point on a slab in our DFT code, with a search for lower electronic states, 3 runs (96 to 118 atoms): 40 to 600 s each on 16 vCPUs (Intel Xeon).", "r²SCAN+rVV10 single point on a slab in our DFT code, with a search for lower electronic states, 2 runs (96 to 118 atoms): 136 to 140 s each on 16 vCPUs (AMD EPYC, Intel Xeon).", "optB88-vdW single point on a slab in our DFT code, with a search for lower electronic states, 2 runs (96 to 118 atoms): 31 to 68 s each on 16 vCPUs (AMD EPYC, Intel Xeon).", "RPBE single point on a slab in our DFT code, with a search for lower electronic states, 2 runs (96 to 118 atoms): 27 to 79 s each on 16 vCPUs (AMD EPYC, Intel Xeon).", "searches for saddles and their ends with a learned potential, and not DFT (118 atoms): 26 s on one shared H100.", "rev-vdW-DF2 relaxation of a held top in our DFT code, with the learned potential PET-MAD choosing the steps (118 atoms): 130 s on 16 vCPUs (AMD EPYC).", "rev-vdW-DF2 force constants of an adsorbate by finite differences in our DFT code, 4 runs (118 atoms): 560 to 1,642 s each on 16 vCPUs (AMD EPYC, Intel Xeon)."]}